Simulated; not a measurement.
{"material": "amorphous La₀.₅Si₀.₅O₁.₅N₀.₁₇ on monolayer MoTe₂", "family": "amorphous insulators on monolayer channels", "design": {"channel": "MoTe2", "host": "Si", "guest": "La", "share": 0.5, "nitrogen": 0.1}, "what": "one periodic stack of amorphous La₀.₅Si₀.₅O₁.₅N₀.₁₇ and monolayer MoTe₂, with two interfaces", "formula": "La27Mo12H8N9O85Si27Te24", "method": "A stack is periodic, with one perfect trigonal prismatic sheet of 12 formula units between the two faces of a film of the insulator. The film was melted and quenched alone by the learned potential PET-MAD, with every mass set to 25 u, and four hydrogens on each face, which extra anions balance (two H₂O in an oxide). Restraints kept it within 21 Å, the anions apart, and each hydrogen on an anion near its face. That potential, with D3's dispersion, laid the sheet on the film and set the stack's height. Then r²SCAN+rVV10 relaxed its atoms for up to about eight steps at Γ, and r²SCAN at one other k-point lined up the sheet and the film's middle by the potentials at their atoms. The insulator's edges are medians over 6 cells of the glass alone, which PET-MAD quenched and r²SCAN relaxed. They are from PBE0 with 1/ε∞ of exact exchange, in one snapshot of PET-MAD's zero-point and 300 K vibrations. The sheet is cut from the 2H crystal, as r²SCAN+rVV10 relaxes that. Its edges are the free sheet's in HSE06, each moved as spin–orbit coupling moves r²SCAN's. The code is our DFT code, but for the crystal, the spin–orbit shifts and the glass's ε∞, which are VASP's.", "check_against_measurements": {"summary": "This method failed its check, against 20 barriers for holes by photoemission on MoS₂ and WS₂ of one or more layers. A change of insulator was 1.31 eV off (root mean square), where 0.5 was allowed and predicting no change gives 1.28. The values were 1.0 eV off, and the worst, one each of TiO₂ and ZnO, 2.5 eV. Three changes of channel on silica were 0.95 eV off, against 0.57. Six conduction edges by internal photoemission were from 0.4 eV too low to 1.4 eV too high. These figures are from before hydrogen was tethered to the anions in the melt. The channel's gap, which the barrier for electrons subtracts, is unchecked, as are the density, the permittivity and the bonds.", "properties": {}}, "caveats": ["The barriers rest on the dipoles of the film's faces, which the potential and the assumed amount of hydrogen set, and the standard errors leave that out. The potential feels no long-range field, and nothing keeps a film unpolarised. So a stack's barriers are for the film's middle, between faces whose own can differ by 2 eV. An insulator that is grown on a sheet may meet it quite differently, and its screening of the sheet's gap isn't included.", "A stack has a gap if r²SCAN gives it over 0.3 eV at its one k-point. The others are averaged in, and the mean is unsound if they are the majority.", "By our own rule, a cell is partly crystallised if its cations' strongest Bragg peak is over half a perfect crystal's. Glassy ones have 0.15 to 0.4 of it, and some lie between.", "The hybrid's gaps of these glasses can miss those of real films by about 2 eV either way. Silica's is 9.9 eV against a measured 8.9 (Afanas'ev and Stesmans, 2000).", "The quick quench leaves defects in some films, such as molecules of water, or silicon with under four anions."], "against_photoemission": "This very pair wasn't compared. In the check's SiO₂ on multilayer MoTe₂, the insulator's conduction edge over the channel's valence edge is 0.28 eV below one group's measured value. Nitrogen moves the valence edge, and this design may miss by another amount.", "this_stack": {"electron_barrier_ev": 3.062, "hole_barrier_ev": 1.286, "r2scan_gap_at_one_k_point_ev": 0.994}, "mean_of_all_stacks": {"electron_barrier_ev": 2.622, "hole_barrier_ev": 1.726, "percent_with_a_gap": 100.0}, "partly_crystallised": false, "strongest_bragg_peak_of_the_cations": 0.14, "closest_pair_across_without_hydrogen": {"atoms": "Te–O", "angstrom": 3.08}, "hydrogens_on_no_anion": 0, "oxygens_with_two_or_more_hydrogens": 0, "silicons_with_under_four_anions": 0, "quench_ps": 14.7, "structure_from_learned_potential": {"lattice_angstrom": [[12.271, 0.0, 0.0], [-6.135, 10.627, 0.0], [0.0, 0.0, 27.206]], "sites_fractional": [["Mo", 0.1698, 0.6732, 0.0635], ["Te", 0.8345, 0.3376, 0.9973], ["Te", 0.8343, 0.338, 0.1287], ["Mo", 0.3373, 0.0048, 0.0634], ["Te", 0.001, 0.6704, 0.9987], ["Te", 0.0005, 0.6716, 0.1289], ["Mo", 0.1684, 0.176, 0.0628], ["Te", 0.8358, 0.8399, 0.9968], ["Te", 0.8346, 0.8393, 0.1289], ["Mo", 0.3347, 0.5074, 0.0619], ["Te", 0.0019, 0.1733, 0.996], ["Te", 0.0018, 0.1727, 0.1289], ["Mo", 0.5014, 0.8397, 0.0627], ["Te", 0.1676, 0.5065, 0.9965], ["Te", 0.1689, 0.506, 0.1288], ["Mo", 0.5026, 0.3406, 0.0625], ["Te", 0.1713, 0.0092, 0.9995], ["Te", 0.1695, 0.0079, 0.1285], ["Mo", 0.6696, 0.6722, 0.0624], ["Te", 0.3358, 0.3407, 0.9964], ["Te", 0.3358, 0.3429, 0.1276], ["Mo", 0.8362, 0.0066, 0.0626], ["Te", 0.5024, 0.6732, 0.9964], ["Te", 0.5023, 0.6727, 0.128], ["Mo", 0.6681, 0.171, 0.0625], ["Te", 0.3347, 0.8379, 0.9964], ["Te", 0.336, 0.8393, 0.1295], ["Mo", 0.8321, 0.5041, 0.0631], ["Te", 0.5009, 0.1723, 0.9971], ["Te", 0.504, 0.1736, 0.1282], ["Mo", 0.0008, 0.8392, 0.0635], ["Te", 0.6683, 0.5053, 0.9959], ["Te", 0.6676, 0.5057, 0.1291], ["Mo", 0.0025, 0.3392, 0.0629], ["Te", 0.668, 0.0045, 0.9962], ["Te", 0.6688, 0.0055, 0.1284], ["O", 0.2962, 0.7574, 0.4932], ["O", 0.7601, 0.6783, 0.4578], ["N", 0.196, 0.8327, 0.7959], ["O", 0.6608, 0.7913, 0.6858], ["O", 0.4777, 0.4833, 0.4973], ["La", 0.8536, 0.5763, 0.3774], ["O", 0.4126, 0.8179, 0.3929], ["La", 0.575, 0.953, 0.8287], ["O", 0.3868, 0.3147, 0.7985], ["O", 0.7938, 0.0368, 0.8455], ["Si", 0.0808, 0.8115, 0.3027], ["Si", 0.8483, 0.5206, 0.5615], ["Si", 0.8908, 0.6924, 0.4818], ["O", 0.2924, 0.9844, 0.5877], ["O", 0.276, 0.6403, 0.3272], ["O", 0.7513, 0.1198, 0.449], ["La", 0.6011, 0.4034, 0.4815], ["O", 0.4652, 0.904, 0.604], ["La", 0.0311, 0.5953, 0.6614], ["O", 0.6108, 0.1513, 0.5917], ["O", 0.6963, 0.0086, 0.6308], ["O", 0.3787, 0.0962, 0.2996], ["O", 0.36, 0.5432, 0.7378], ["O", 0.851, 0.0827, 0.5328], ["O", 0.3813, 0.6455, 0.6529], ["O", 0.7423, 0.6578, 0.7588], ["O", 0.6543, 0.4633, 0.8379], ["O", 0.5401, 0.3, 0.6376], ["O", 0.8163, 0.833, 0.6055], ["Si", 0.11, 0.902, 0.781], ["O", 0.535, 0.7741, 0.3223], ["La", 0.5105, 0.2195, 0.8232], ["Si", 0.2255, 0.3033, 0.5151], ["O", 0.6456, 0.1286, 0.3451], ["O", 0.1787, 0.0908, 0.4064], ["O", 0.8753, 0.1837, 0.3485], ["La", 0.527, 0.5255, 0.7846], ["O", 0.3356, 0.2448, 0.6908], ["O", 0.3541, 0.5282, 0.3854], ["Si", 0.3462, 0.2121, 0.2794], ["La", 0.0492, 0.8607, 0.8948], ["O", 0.9545, 0.2161, 0.6115], ["Si", 0.4075, 0.7762, 0.3354], ["N", 0.8547, 0.6387, 0.5953], ["Si", 0.2934, 0.1295, 0.4447], ["O", 0.9903, 0.871, 0.2972], ["O", 0.6092, 0.7762, 0.7852], ["O", 0.3983, 0.8861, 0.3021], ["O", 0.1996, 0.8879, 0.3448], ["O", 0.1176, 0.3833, 0.3555], ["O", 0.1363, 0.4528, 0.6255], ["Si", 0.1717, 0.8617, 0.608], ["Si", 0.581, 0.2664, 0.5857], ["O", 0.4388, 0.2233, 0.4285], ["Si", 0.3054, 0.9426, 0.2992], ["O", 0.9323, 0.8098, 0.521], ["O", 0.529, 0.5499, 0.598], ["La", 0.4196, 0.9845, 0.5296], ["La", 0.3398, 0.931, 0.7216], ["La", 0.1826, 0.1836, 0.7575], ["O", 0.5561, 0.2718, 0.7342], ["O", 0.3795, 0.2219, 0.221], ["O", 0.6014, 0.9493, 0.5167], ["O", 0.7726, 0.6966, 0.3384], ["O", 0.8164, 0.3584, 0.3766], ["La", 0.2109, 0.7927, 0.4265], ["La", 0.6949, 0.9691, 0.3797], ["Si", 0.7374, 0.0185, 0.4908], ["Si", 0.6091, 0.8378, 0.7319], ["Si", 0.6894, 0.7634, 0.4642], ["O", 0.0511, 0.8884, 0.603], ["O", 0.5283, 0.4587, 0.6997], ["O", 0.3758, 0.6007, 0.5498], ["Si", 0.2585, 0.8376, 0.8531], ["O", 0.1678, 0.569, 0.4154], ["Si", 0.8689, 0.6462, 0.7521], ["La", 0.7199, 0.2189, 0.7245], ["O", 0.1744, 0.8238, 0.6647], ["O", 0.1413, 0.7317, 0.5791], ["O", 0.6056, 0.7256, 0.5132], ["La", 0.7122, 0.6186, 0.6618], ["Si", 0.9114, 0.79, 0.5823], ["O", 0.7039, 0.3963, 0.5668], ["O", 0.5408, 0.0654, 0.6802], ["Si", 0.9642, 0.2173, 0.5517], ["La", 0.8477, 0.9085, 0.7999], ["O", 0.6116, 0.1319, 0.8839], ["O", 0.2165, 0.4105, 0.4852], ["N", 0.3533, 0.7712, 0.8469], ["La", 0.9706, 0.3251, 0.4327], ["O", 0.5944, 0.7169, 0.4164], ["O", 0.0869, 0.1986, 0.5389], ["O", 0.7307, 0.2463, 0.8028], ["O", 0.8631, 0.948, 0.3474], ["N", 0.8559, 0.567, 0.701], ["La", 0.8685, 0.0062, 0.6649], ["O", 0.0046, 0.6671, 0.3168], ["La", 0.8543, 0.249, 0.8635], ["O", 0.9782, 0.3345, 0.5217], ["La", 0.5443, 0.5746, 0.3497], ["Si", 0.4867, 0.3083, 0.6929], ["O", 0.2011, 0.0134, 0.7418], ["O", 0.9814, 0.7953, 0.751], ["Si", 0.8465, 0.8345, 0.3124], ["O", 0.1907, 0.8714, 0.2586], ["La", 0.5539, 0.2562, 0.3574], ["O", 0.4857, 0.0407, 0.7849], ["N", 0.0583, 0.9657, 0.8247], ["Si", 0.8008, 0.5565, 0.8508], ["N", 0.7802, 0.9212, 0.4595], ["O", 0.1148, 0.2751, 0.6839], ["O", 0.2148, 0.6463, 0.7226], ["O", 0.0342, 0.3943, 0.8313], ["O", 0.4941, 0.2288, 0.5372], ["Si", 0.3483, 0.6552, 0.71], ["La", 0.3268, 0.4288, 0.6558], ["O", 0.7726, 0.8294, 0.2614], ["N", 0.2989, 0.9779, 0.8809], ["La", 0.1499, 0.5603, 0.5483], ["O", 0.8931, 0.5802, 0.8015], ["Si", 0.0334, 0.3267, 0.6547], ["O", 0.4594, 0.8013, 0.7258], ["O", 0.9343, 0.3447, 0.6869], ["O", 0.205, 0.1716, 0.2901], ["N", 0.7853, 0.3141, 0.2821], ["O", 0.6356, 0.459, 0.3908], ["Si", 0.4381, 0.5096, 0.5508], ["La", 0.0116, 0.0209, 0.4737], ["La", 0.3969, 0.6465, 0.4616], ["La", 0.5669, 0.7861, 0.593], ["O", 0.2811, 0.999, 0.4657], ["O", 0.4531, 0.3355, 0.3079], ["N", 0.8558, 0.5476, 0.4989], ["O", 0.6994, 0.9889, 0.739], ["O", 0.3158, 0.366, 0.5643], ["Si", 0.2232, 0.5244, 0.3687], ["Si", 0.5775, 0.0307, 0.6287], ["La", 0.1172, 0.5879, 0.8076], ["O", 0.8493, 0.4779, 0.8875], ["O", 0.8424, 0.6946, 0.8721], ["La", 0.0673, 0.1611, 0.3482], ["O", 0.0114, 0.17, 0.4306], ["O", 0.1255, 0.7214, 0.8808], ["O", 0.2588, 0.2043, 0.4882], ["O", 0.9602, 0.0364, 0.7362], ["O", 0.9905, 0.7429, 0.4362], ["Si", 0.7892, 0.245, 0.3371], ["O", 0.9473, 0.4852, 0.5842], ["H", 0.8611, 0.3978, 0.273], ["H", 0.3103, 0.158, 0.2022], ["H", 0.7557, 0.2602, 0.2514], ["H", 0.6936, 0.8276, 0.2659], ["H", 0.3536, 0.7246, 0.878], ["H", 0.5734, 0.1077, 0.9159], ["H", 0.9249, 0.5361, 0.9049], ["H", 0.3431, 0.989, 0.9137]]}, "structure_after_r2scan": {"lattice_angstrom": [[12.271, 0.0, 0.0], [-6.135, 10.627, 0.0], [0.0, 0.0, 27.206]], "sites_fractional": [["Mo", 0.1926, 0.6961, 0.0664], ["Te", 0.8592, 0.3608, 0.0001], ["Te", 0.8589, 0.361, 0.1322], ["Mo", 0.3609, 0.0278, 0.0663], ["Te", 0.023, 0.6917, 0.0013], ["Te", 0.0236, 0.6937, 0.1326], ["Mo", 0.1929, 0.1995, 0.066], ["Te", 0.8588, 0.8625, 0.9995], ["Te", 0.8585, 0.8617, 0.1326], ["Mo", 0.3588, 0.5312, 0.0649], ["Te", 0.026, 0.1969, 0.9996], ["Te", 0.0265, 0.1966, 0.1325], ["Mo", 0.5263, 0.8626, 0.0662], ["Te", 0.1916, 0.5306, 0.9991], ["Te", 0.1933, 0.53, 0.1322], ["Mo", 0.5249, 0.3635, 0.0663], ["Te", 0.1935, 0.0306, 0.0018], ["Te", 0.1906, 0.0278, 0.1304], ["Mo", 0.6931, 0.6954, 0.0657], ["Te", 0.3596, 0.3642, 0.9992], ["Te", 0.3593, 0.3675, 0.1316], ["Mo", 0.8606, 0.0292, 0.0661], ["Te", 0.5269, 0.6972, 0.9993], ["Te", 0.526, 0.6956, 0.1318], ["Mo", 0.6937, 0.1945, 0.0657], ["Te", 0.3594, 0.8612, 1.0], ["Te", 0.3598, 0.8621, 0.133], ["Mo", 0.8556, 0.5261, 0.0664], ["Te", 0.526, 0.1965, 0.0007], ["Te", 0.5286, 0.1963, 0.1317], ["Mo", 0.0226, 0.8598, 0.0662], ["Te", 0.6912, 0.528, 0.9994], ["Te", 0.691, 0.5288, 0.1327], ["Mo", 0.0267, 0.3632, 0.0661], ["Te", 0.6935, 0.0281, 0.9997], ["Te", 0.6935, 0.0286, 0.1323], ["O", 0.2897, 0.7512, 0.4913], ["O", 0.7573, 0.6755, 0.4539], ["N", 0.1947, 0.8296, 0.7992], ["O", 0.6596, 0.7861, 0.6858], ["O", 0.4741, 0.4765, 0.4966], ["La", 0.8468, 0.5712, 0.3736], ["O", 0.4067, 0.8131, 0.3901], ["La", 0.5741, 0.9486, 0.8281], ["O", 0.3816, 0.3092, 0.7981], ["O", 0.7918, 0.034, 0.8457], ["Si", 0.0691, 0.8022, 0.2972], ["Si", 0.8421, 0.5141, 0.5605], ["Si", 0.8842, 0.6844, 0.4796], ["O", 0.2873, 0.9813, 0.5883], ["O", 0.2673, 0.6329, 0.3251], ["O", 0.7444, 0.1151, 0.4484], ["La", 0.5967, 0.395, 0.4811], ["O", 0.4591, 0.8949, 0.6032], ["La", 0.0274, 0.5915, 0.6609], ["O", 0.6028, 0.1421, 0.5905], ["O", 0.6903, 0.0022, 0.6306], ["O", 0.3672, 0.0868, 0.2974], ["O", 0.3549, 0.5376, 0.738], ["O", 0.8442, 0.0761, 0.5317], ["O", 0.3765, 0.6391, 0.6526], ["O", 0.741, 0.6567, 0.7594], ["O", 0.6516, 0.4675, 0.8408], ["O", 0.5371, 0.2944, 0.637], ["O", 0.8106, 0.8288, 0.6035], ["Si", 0.1112, 0.8999, 0.7829], ["O", 0.5264, 0.7666, 0.3191], ["La", 0.505, 0.2121, 0.8226], ["Si", 0.2188, 0.298, 0.5139], ["O", 0.6377, 0.122, 0.3449], ["O", 0.1718, 0.0841, 0.405], ["O", 0.8674, 0.1759, 0.3473], ["La", 0.5221, 0.52, 0.7851], ["O", 0.3313, 0.2393, 0.6892], ["O", 0.3467, 0.5232, 0.3839], ["Si", 0.3371, 0.2048, 0.2778], ["La", 0.0528, 0.8694, 0.8954], ["O", 0.9488, 0.2104, 0.6104], ["Si", 0.3992, 0.769, 0.3329], ["N", 0.8471, 0.6322, 0.5942], ["Si", 0.2858, 0.1227, 0.4438], ["O", 0.9786, 0.8621, 0.2909], ["O", 0.6073, 0.7728, 0.7855], ["O", 0.387, 0.877, 0.2993], ["O", 0.1849, 0.8764, 0.3407], ["O", 0.1105, 0.3765, 0.3539], ["O", 0.1301, 0.4473, 0.6263], ["Si", 0.1656, 0.8578, 0.6077], ["Si", 0.575, 0.2587, 0.5848], ["O", 0.4312, 0.2152, 0.4271], ["Si", 0.2938, 0.9332, 0.2962], ["O", 0.9262, 0.8019, 0.5191], ["O", 0.5232, 0.5435, 0.5975], ["La", 0.4104, 0.9751, 0.5299], ["La", 0.3346, 0.9183, 0.7215], ["La", 0.179, 0.1763, 0.7556], ["O", 0.5504, 0.2656, 0.7337], ["O", 0.3726, 0.2162, 0.2194], ["O", 0.5934, 0.9408, 0.5149], ["O", 0.763, 0.6892, 0.3342], ["O", 0.8116, 0.3532, 0.3756], ["La", 0.2057, 0.7881, 0.4246], ["La", 0.6878, 0.9615, 0.3787], ["Si", 0.7302, 0.0124, 0.4897], ["Si", 0.6082, 0.8332, 0.7317], ["Si", 0.6842, 0.7578, 0.4624], ["O", 0.0441, 0.8826, 0.6014], ["O", 0.524, 0.4529, 0.6992], ["O", 0.3726, 0.596, 0.5484], ["Si", 0.2595, 0.8376, 0.8562], ["O", 0.1596, 0.5637, 0.4134], ["Si", 0.8674, 0.6445, 0.7533], ["La", 0.7103, 0.2046, 0.7249], ["O", 0.1659, 0.8192, 0.6647], ["O", 0.1378, 0.7286, 0.5787], ["O", 0.6027, 0.7181, 0.5119], ["La", 0.7089, 0.6133, 0.662], ["Si", 0.9046, 0.7834, 0.5807], ["O", 0.6989, 0.3876, 0.5659], ["O", 0.5311, 0.056, 0.6791], ["Si", 0.9568, 0.2115, 0.5505], ["La", 0.8466, 0.8998, 0.7999], ["O", 0.6072, 0.1268, 0.8857], ["O", 0.2105, 0.4058, 0.4839], ["N", 0.3514, 0.7685, 0.8492], ["La", 0.965, 0.3197, 0.4319], ["O", 0.588, 0.7128, 0.4148], ["O", 0.0798, 0.1935, 0.5374], ["O", 0.7266, 0.2436, 0.8038], ["O", 0.8575, 0.9403, 0.3453], ["N", 0.8572, 0.5682, 0.7018], ["La", 0.8663, 0.0019, 0.6634], ["O", 0.9915, 0.6574, 0.3105], ["La", 0.8463, 0.2449, 0.8646], ["O", 0.9709, 0.3289, 0.5204], ["La", 0.5359, 0.5676, 0.3484], ["Si", 0.4824, 0.3028, 0.6921], ["O", 0.2043, 0.0079, 0.7431], ["O", 0.9805, 0.7935, 0.7544], ["Si", 0.8369, 0.8278, 0.3087], ["O", 0.1819, 0.8644, 0.2543], ["La", 0.5447, 0.2485, 0.3559], ["O", 0.4874, 0.0373, 0.7831], ["N", 0.0625, 0.9698, 0.8254], ["Si", 0.7989, 0.5622, 0.8522], ["N", 0.7737, 0.9163, 0.4579], ["O", 0.1077, 0.2671, 0.6835], ["O", 0.2145, 0.6472, 0.7228], ["O", 0.0312, 0.4009, 0.8392], ["O", 0.4878, 0.222, 0.5363], ["Si", 0.3455, 0.6501, 0.7098], ["La", 0.3219, 0.4229, 0.6552], ["O", 0.7581, 0.8258, 0.2594], ["N", 0.3055, 0.9822, 0.8816], ["La", 0.146, 0.5555, 0.5485], ["O", 0.8896, 0.5785, 0.8033], ["Si", 0.0269, 0.3194, 0.6544], ["O", 0.4585, 0.7959, 0.7253], ["O", 0.9254, 0.3333, 0.6868], ["O", 0.1957, 0.1654, 0.2872], ["N", 0.7757, 0.3045, 0.2812], ["O", 0.6298, 0.4524, 0.3878], ["Si", 0.4337, 0.5035, 0.5498], ["La", 0.0037, 0.0155, 0.4737], ["La", 0.3908, 0.6411, 0.4606], ["La", 0.565, 0.7798, 0.5922], ["O", 0.2731, 0.9919, 0.4647], ["O", 0.4438, 0.3279, 0.3064], ["N", 0.8459, 0.5398, 0.4981], ["O", 0.6971, 0.9846, 0.7385], ["O", 0.309, 0.3609, 0.5631], ["Si", 0.2153, 0.5183, 0.3672], ["Si", 0.5703, 0.0223, 0.6278], ["La", 0.1158, 0.5882, 0.809], ["O", 0.8461, 0.4881, 0.8917], ["O", 0.8444, 0.705, 0.8704], ["La", 0.0599, 0.1547, 0.3471], ["O", 0.0042, 0.163, 0.4293], ["O", 0.1277, 0.7272, 0.8861], ["O", 0.2511, 0.1981, 0.4869], ["O", 0.9564, 0.0254, 0.735], ["O", 0.9851, 0.7313, 0.4342], ["Si", 0.7816, 0.2379, 0.3366], ["O", 0.943, 0.4807, 0.5832], ["H", 0.8513, 0.3875, 0.271], ["H", 0.3037, 0.1477, 0.2016], ["H", 0.7425, 0.2481, 0.2513], ["H", 0.6763, 0.816, 0.2667], ["H", 0.3523, 0.7246, 0.881], ["H", 0.5577, 0.097, 0.9153], ["H", 0.9322, 0.5435, 0.9022], ["H", 0.3494, 0.9944, 0.9147]]}, "definitions": "The barrier for holes is the channel's valence edge less the insulator's, and that for electrons is the insulator's conduction edge less the channel's. By our own rule, the glass's valence edge passes over one filled level for every 20 anions, which in oxides usually puts it 0.2 to 0.7 eV under the highest, and with nitrogen can put it further. Its conduction edge passes over up to as many empty levels that are spread over fewer than ten atoms.", "run_times": ["r²SCAN and HSE06 on the channel in our DFT code, 2 runs (3 to 12 atoms): 17 to 235 s each on 16 vCPUs (AMD EPYC, Intel Xeon).", "melt, quench and vibrations of the glass with PET-MAD, 6 runs (101 atoms): 1,865 to 2,825 s each on 4 vCPUs (AMD EPYC).", "r²SCAN relaxation of the glass in our DFT code, 6 runs (101 atoms): 283 to 578 s each on 16 vCPUs (AMD EPYC, Intel Xeon).", "levels of the glass in our DFT code, once with HSE06 and twice with dielectric-dependent PBE0, 6 runs (101 atoms): 199 to 437 s each on 16 vCPUs (AMD EPYC, Intel Xeon).", "melt and quench of the film with PET-MAD, 16 runs (156 atoms): 2,426 to 2,718 s each on 4 vCPUs (AMD EPYC).", "relaxation of the sheet on the film with PET-MAD and D3, 16 runs (192 atoms): 566 to 838 s each on 4 vCPUs (AMD EPYC).", "r²SCAN+rVV10 relaxation of the stack in our DFT code, 16 runs (192 atoms): 123 to 572 s each on 16 vCPUs (AMD EPYC, Intel Xeon)."]}